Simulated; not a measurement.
{"formula": "HgGa2O4", "space_group": "Fd-3m", "property": "relaxed structure and formation energy", "method": {"name": "r²SCAN", "program": "dft", "known_error": "On oxides and halides in our tests, it missed measured formation enthalpies by 0.07 eV per atom and volumes by 1% on average. Its competing phases and elements may have used any of our builds. Put on one zero, their energies agreed within 0.13 meV per atom in nine of ten, but about one magnetic run in fifty ended in another state."}, "notes": ["A learned potential took the relaxation's first steps, and DFT finished it. No distortion of lower symmetry was looked for, except any that an order of spins or orbitals brings, so the crystal may be unstable against one.", "The values with spin–orbit coupling rest on a further run, with no atom moved. All the others leave it out.", "The hull is built from a list of measured and predicted phases of these elements, in the same method. Most of those were relaxed by a learned potential and then loosely by DFT, which in a few left the potential's cell as it was.", "The relaxed crystal is itself among the listed phases, one from the Materials Project.", "The gap in r²SCAN is typically 20 to 30% too narrow, by our tests."], "values": {"formation_energy_eV_per_atom": -1.558, "energy_above_hull_meV_per_atom": 48, "cohesive_energy_eV_per_atom": 4.06, "band_gap_eV": 1.16, "gap_is_direct": false, "least_direct_gap_eV": 1.19, "density_g_per_cm3": 8.17, "volume_Å3_per_atom": 11.73, "magnetic_order": "none", "formation_energy_with_spin_orbit_eV_per_atom": -1.559, "band_gap_with_spin_orbit_eV": 1.08, "least_direct_gap_with_spin_orbit_eV": 1.08, "dimensions_of_bonding": 3, "is_polar": false, "nearest_neighbours_Å": {"Ga–O": 2.01, "Hg–O": 2.19}, "neighbours": {"Hg": "4 O at 2.19 Å [HgO₄ tetrahedron]", "Ga": "6 O at 2.01 Å [GaO₆ octahedron, angles 80 to 100°]", "O": "3 Ga at 2.01 Å and 1 Hg at 2.19 Å"}, "shortest_distances_of_other_pairs_Å": {"Ga–Ga": 3.07, "Hg–Ga": 3.6, "Hg–Hg": 3.76}, "lowest_mixture_of_other_formulas": [{"formula": "Ga2O3", "space_group": "C2/m", "share_of_atoms": 0.714, "formation_energy_eV_per_atom": -2.087, "structure_is_from": "the Materials Project"}, {"formula": "HgO", "space_group": "Pnma", "share_of_atoms": 0.286, "formation_energy_eV_per_atom": -0.403, "structure_is_from": "the Materials Project"}], "energy_above_that_mixture_meV_per_atom": 48}, "structure": {"origin_choice": 2, "cell": {"a": 8.693}, "sites": [["Hg", "8a", 0.125, 0.125, 0.125], ["Ga", "16d", 0.5, 0.5, 0.5], ["O", "32e", 0.2702, 0.2702, 0.2702]], "relaxed_in": "r²SCAN", "before_relaxation": {"source": "a calculated one from the Materials Project", "space_group": "Fd-3m", "origin_choice": 2, "cell": {"a": 8.836}, "sites": [["Hg", "8a", 0.125, 0.125, 0.125], ["Ga", "16d", 0.5, 0.5, 0.5], ["O", "32e", 0.2702, 0.2702, 0.2702]]}}, "notes_on_the_results": {"notes": ["Through its 4 O, Hg shares corners with 12 Ga. Through its 6 O, Ga shares edges with 6 Ga, and corners with 6 Hg.", "The formation energy is relative to solid Hg, α-Ga and O₂ molecules.", "Another structure of this formula, one from the Materials Project in space group Pnma, lies 16 meV per atom below the crystal. That structure has a formation energy of −1.574 eV per atom and 11.8 Å³ per atom, and is listed with 28 atoms in its primitive cell. On its own mesh of k-points, that structure's gap is 2.0 eV in r²SCAN.", "No moments survive from a start with parallel spins.", "The band gap is indirect, from a point near k = (0.35, 0.35, 0) to Γ. The least direct gap lies at Γ. Here k is in the reciprocal axes of the conventional cell."]}, "run_times": {"relaxation_and_ground_state": ["The learned potential PET-MAD, first guess at the structure, which DFT may not use (14 atoms): 26 s on 4 vCPUs (AMD EPYC).", "r²SCAN single point, 3 runs (14 atoms): from 3 s (4×4×4 k-mesh) to 9 s (6×6×6 k-mesh) on 4 vCPUs, summing to 18 s.", "r²SCAN relaxation (14 atoms, 4×4×4 k-mesh, 4 steps): 5 s on 4 vCPUs (AMD EPYC 9R45).", "r²SCAN single point with band energies, 3 runs (14 atoms, 4×4×4 k-mesh): from 5 s (bands at 16 k-points) to 8 s (bands at 33 k-points) on 4 vCPUs, summing to 18 s.", "r²SCAN+SOC single point with band energies (14 atoms, 4×4×4 k-mesh, bands at 7 k-points): 9 s on 4 vCPUs (Intel Xeon 6975P-C).", "Together these used 5.1 vCPU-minutes."]}}